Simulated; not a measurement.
{"material": "Lu on InAlAs₂(110)", "family": "semiconductors under one contact", "design": {"semiconductor": "InAlAs2", "face": "(110)", "contact": "Lu"}, "name": "Lu on InAlAs₂(110)", "semiconductor": "InAlAs2", "semiconductor_face": "(110)", "contact": "Lu", "contact_structure": "hcp", "contact_space_group": "P6_3/mmc", "spin": "none, so any magnetic order is left out", "terminating_element": null, "segregated_element": null, "method": "Periodic cells of alternating semiconductor and contact, each with two interfaces and its own orientation of the contact, which takes the strain. The learned potential PET-MAD chose each cell's endings and arrangement. Our DFT code then relaxed all but the semiconductor's middle in r²SCAN (PAW, 480 eV). A barrier joins r²SCAN's Fermi level to the bulk's HSE06 band edges through the electrostatic potential in that middle, with spin–orbit coupling in the valence edge. It and the interface energy are means of the cell's two interfaces. The interface energy is against the bulk semiconductor and the strained contact, whose strain energy is the learned potential's, at the chemical potentials given, which are in the middle of any range that is left free, and against the pure element for any added atoms. That with no reservoir has each cell at the potentials that favour it least, of those that the two crystals allow with the difference between the two mixed elements held as given. A relaxation has settled once its forces are under 0.12 eV/Å and the next step promises under 0.03 eV, or once they are under 0.35 eV/Å and two steps have gained under 0.03 eV.", "check_against_measurements": {"summary": "The calculated electron barriers were compared with 84 published values, for cleanly laid metals and a few silicides on 16 semiconductors, and their difference between two semiconductors under one contact was 0.42 eV off (root mean square), or 0.38 eV without two partly finished cases. Diamond, SiC, GaN and ZnO were then set aside, as their barriers had been 0.6 to 1.2 eV off in separate checks of changing the contact, and on the other eleven it was 0.30 eV off, against 0.58 eV for predicting none, with barriers that were 0.16 eV too low on average, and nearly 0.4 eV on ZnS, ZnTe and CdTe. The difference between two contacts on one III–V crystal was worse than predicting none, and so was that between two nitrides or other such compounds on Si or Ge. On Ge, counting a later comparison, six of the seven contacts that were calculated under 0.35 eV measure 0.49 to 0.60. The ordered alloys, InAs, GaSb, AlSb, AlP, BP, BAs, BeTe, CdSe, the polar faces of CdS, compound contacts on any of these but Si and Ge, hole barriers, interface energies and the effect of changing the face are unchecked.", "properties": {"electron barrier": {"bar": "missed, with an error in a change of 0.42 eV, against a bar of 0.40 and 1.50 for predicting no change, once two partly finished cases are counted", "least_change_taken_as_resolved": "0.45 eV"}}, "failed": {"a barrier's change between two contacts on one III–V crystal": "an error in a change of 0.22 eV, against a bar of 0.40 and 0.17 for predicting no change", "a barrier's change between two nitrides or other such compounds on Si or Ge": "an error in a change of 0.36 eV, against a bar of 0.40 and 0.26 for predicting no change"}}, "known_limit": "Where our DFT code holds a lanthanide's 4f shell in the core, it uses pslibrary's PAW files with an added f projector. That projector was set by agreement with VASP, so a repeat in VASP isn't wholly independent.", "notes": ["arsenic's chemical potential is against its layers as r²SCAN relaxed them, which lie much further apart than in grey arsenic", "the 4f electrons of Lu are held in the core, as for a trivalent atom", "every interface is clean and at 0 K; the search lets the outer 3 to 4 Å of each crystal mix, which for a reactive metal can take up most or all of the contact, as that may be only 11 Å thick", "the search is short and can miss the lowest arrangement, and the barriers have no image lowering or band bending", "the k-mesh is shifted to leave out the zone's centre, so states at a band's very edge aren't sampled; a negative barrier means that the Fermi level lies in the band, and its size is rough", "VASP supplied the band edges' small steps from the k-mesh to the true extrema, and the spin–orbit shift", "the two mixed elements' chemical potentials differ as the energies of formation of InAs and AlAs do, or as nearly as the contact allows", "InAlAs₂ is an ordered crystal, which stands for the alloy with equal parts"], "caution": "Some of these results are doubtful; see the notes after them.", "electron_barrier_eV": 0.29, "hole_barrier_eV": 1.07, "hse06_band_gap_eV": 1.36, "interface_energy_J_per_m2": -2.49, "interface_energy_with_no_reservoir_J_per_m2": -2.28, "values_are": "means over the cells", "cells_without_a_result": 0, "barrier_standard_error_eV": 0.11, "barrier_standard_error_is": "from the difference between a cell's two interfaces", "chemical_potentials_against_the_elements_eV": {"In": -0.37, "Al": -0.85, "As": -0.37, "Lu": 0.0}, "cells": [{"contact_face": "(10-10)", "contact_strains_percent": [2.6, -6.8], "area_angstrom2": 73.6, "formula": "Al16As40In18Lu37", "electron_barrier_eV": 0.31, "hole_barrier_eV": 1.05, "interface_energy_J_per_m2": -2.78, "rough_electron_barriers_at_the_semiconductors_upper_and_lower_faces_from_the_field_in_its_middle_eV": [0.07, 0.55], "depth_of_the_deepest_atom_whose_bonding_differs_from_the_bulks_angstrom": 4.1, "k_mesh": [4, 4, 1], "largest_force_eV_per_angstrom": 0.094, "relaxation_settled": true, "thickest_mixed_layer_angstrom": 5.7, "contact_atoms": 37, "contact_atoms_over_3.6_angstrom_from_the_semiconductors": 8, "structure_from_the_learned_potential": {"lattice_angstrom": [[4.156, 5.901, 0.0], [-8.311, 5.901, 0.0], [1.806, -1.968, 38.043]], "species": ["Lu", "Lu", "Lu", "Lu", "As", "Lu", "Lu", "As", "As", "As", "Lu", "Al", "Lu", "Lu", "Lu", "As", "As", "Lu", "In", "Lu", "As", "In", "In", "Al", "As", "Al", "Al", "As", "As", "As", "As", "As", "In", "In", "In", "Al", "As", "Al", "As", "Al", "As", "As", "As", "As", "In", "In", "In", "Al", "As", "Al", "As", "Al", "As", "As", "As", "As", "In", "In", "In", "Al", "As", "Al", "As", "Al", "As", "As", "As", "In", "In", "In", "As", "Al", "Al", "As", "As", "As", "Lu", "Lu", "Al", "As", "As", "Lu", "Lu", "As", "As", "Lu", "In", "Lu", "Lu", "In", "Lu", "In", "Lu", "As", "As", "Lu", "Lu", "Lu", "Lu", "Lu", "Lu", "Lu", "Lu", "Lu", "Lu", "Lu", "Lu", "Lu", "Lu", "Lu", "Lu"], "cartesian_positions_angstrom": [[-3.556, 7.336, -14.951], [-5.543, 4.304, -14.94], [3.091, 6.424, -15.027], [0.78, 3.589, -14.777], [-6.463, 6.921, -14.376], [-2.304, 4.529, -14.516], [-0.073, 7.028, -13.824], [-2.548, 8.862, -12.777], [2.137, 4.979, -12.76], [-1.726, 2.401, -13.007], [-5.324, 8.326, -12.051], [-2.684, 6.328, -12.116], [-3.327, 11.376, -12.002], [-4.015, 3.695, -11.804], [-0.4, 4.367, -11.475], [-0.466, 7.066, -10.83], [0.689, 1.962, -10.711], [2.271, 6.842, -10.399], [-4.888, 5.963, -9.967], [-2.584, 8.518, -9.741], [-4.462, 10.492, -9.45], [-2.379, 4.039, -8.962], [1.427, 3.554, -8.673], [0.034, 5.798, -7.317], [2.043, 7.348, -7.502], [-4.18, 11.814, -7.292], [-3.939, 5.923, -7.223], [-1.938, 7.348, -7.341], [-6.208, 7.232, -7.294], [-4.156, 4.554, -5.194], [-4.156, 10.455, -5.194], [0.0, 4.554, -5.194], [-2.078, 8.852, -5.194], [2.078, 2.951, -5.194], [-2.078, 2.951, -5.194], [-4.156, 5.901, -3.117], [-2.078, 7.249, -3.117], [4.156, 5.901, -3.117], [-6.233, 7.249, -3.117], [0.0, 5.901, -3.117], [2.078, 7.249, -3.117], [-4.156, 4.554, -1.039], [-4.156, 10.455, -1.039], [0.0, 4.554, -1.039], [-2.078, 8.852, -1.039], [2.078, 2.951, -1.039], [-2.078, 2.951, -1.039], [-4.156, 5.901, 1.039], [-2.078, 7.249, 1.039], [4.156, 5.901, 1.039], [-6.233, 7.249, 1.039], [0.0, 5.901, 1.039], [2.078, 7.249, 1.039], [-4.156, 4.554, 3.117], [-4.156, 10.455, 3.117], [0.0, 4.554, 3.117], [-2.078, 8.852, 3.117], [-6.233, 8.852, 3.117], [-2.078, 2.951, 3.117], [-4.156, 5.901, 5.194], [-2.078, 7.249, 5.194], [4.156, 5.901, 5.194], [-6.233, 7.249, 5.194], [0.0, 5.901, 5.194], [2.078, 7.249, 5.194], [-4.117, 4.413, 7.191], [-4.194, 10.45, 7.233], [-1.856, 3.001, 7.172], [-2.123, 8.83, 7.251], [1.962, 3.013, 7.253], [0.037, 4.772, 7.441], [-4.222, 5.892, 9.092], [-4.092, 11.884, 9.19], [-2.263, 7.344, 9.39], [-6.164, 7.356, 9.432], [-1.545, 1.979, 9.676], [-1.15, 4.795, 10.178], [-0.021, 8.078, 10.826], [1.626, 5.743, 11.274], [-3.913, 4.81, 11.336], [-4.296, 10.62, 11.359], [-4.17, 7.702, 11.574], [0.562, 1.742, 11.749], [0.04, 4.39, 12.759], [-1.862, 7.53, 12.896], [-1.964, 10.36, 13.103], [-2.05, 1.956, 13.183], [2.772, 4.607, 13.941], [-2.769, 4.949, 13.974], [-5.99, 7.297, 14.195], [-0.122, 6.866, 14.818], [-3.346, 8.168, 15.072], [-0.06, 3.093, 15.211], [-4.847, 3.886, 15.635], [2.647, 6.664, 15.862], [-3.213, 11.316, 16.522], [-5.507, 8.477, 17.08], [1.047, 8.492, 17.323], [-1.342, 5.282, 17.334], [-2.1, 8.405, 17.883], [1.669, 5.298, 18.048], [-4.348, 5.614, 17.922], [-0.193, 2.291, 18.273], [-0.236, 6.843, 20.154], [-4.234, 9.962, 19.729], [-2.152, 3.907, 20.202], [-6.459, 6.869, 20.005], [-3.32, 7.152, 20.838], [1.05, 3.918, 21.097], [-1.071, 9.99, 20.798], [2.874, 6.688, 21.067]]}, "structure_relaxed_in_r2scan": {"lattice_angstrom": [[4.156, 5.901, 0.0], [-8.311, 5.901, 0.0], [1.875, -2.042, 38.174]], "species": ["Lu", "Lu", "Lu", "Lu", "As", "Lu", "Lu", "As", "As", "As", "Lu", "Al", "Lu", "Lu", "Lu", "As", "As", "Lu", "In", "Lu", "As", "In", "In", "Al", "As", "Al", "Al", "As", "As", "As", "As", "As", "In", "In", "In", "Al", "As", "Al", "As", "Al", "As", "As", "As", "As", "In", "In", "In", "Al", "As", "Al", "As", "Al", "As", "As", "As", "As", "In", "In", "In", "Al", "As", "Al", "As", "Al", "As", "As", "As", "In", "In", "In", "As", "Al", "Al", "As", "As", "As", "Lu", "Lu", "Al", "As", "As", "Lu", "Lu", "As", "As", "Lu", "In", "Lu", "Lu", "In", "Lu", "In", "Lu", "As", "As", "Lu", "Lu", "Lu", "Lu", "Lu", "Lu", "Lu", "Lu", "Lu", "Lu", "Lu", "Lu", "Lu", "Lu", "Lu", "Lu"], "cartesian_positions_angstrom": [[-3.626, 7.356, -15.004], [-5.655, 4.366, -14.974], [3.076, 6.534, -14.997], [0.814, 3.747, -14.888], [-6.573, 6.994, -14.377], [-2.327, 4.495, -14.545], [-0.158, 7.034, -13.833], [-2.622, 8.896, -12.778], [2.086, 5.028, -12.748], [-1.767, 2.432, -12.973], [-5.375, 8.376, -12.032], [-2.704, 6.32, -12.167], [-3.321, 11.432, -11.918], [-4.064, 3.69, -11.877], [-0.501, 4.388, -11.43], [-0.465, 7.09, -10.837], [0.655, 2.039, -10.67], [2.265, 6.884, -10.394], [-4.796, 5.995, -10.066], [-2.554, 8.52, -9.711], [-4.449, 10.501, -9.447], [-2.628, 3.997, -9.04], [1.414, 3.58, -8.643], [0.114, 5.806, -7.316], [2.085, 7.335, -7.459], [-4.148, 11.829, -7.294], [-3.93, 5.906, -7.282], [-1.899, 7.318, -7.326], [-6.179, 7.242, -7.274], [-4.156, 4.554, -5.194], [-4.156, 10.455, -5.194], [0.0, 4.554, -5.194], [-2.078, 8.852, -5.194], [2.078, 2.951, -5.194], [-2.078, 2.951, -5.194], [-4.156, 5.901, -3.117], [-2.078, 7.249, -3.117], [4.156, 5.901, -3.117], [-6.233, 7.249, -3.117], [0.0, 5.901, -3.117], [2.078, 7.249, -3.117], [-4.156, 4.554, -1.039], [-4.156, 10.455, -1.039], [0.0, 4.554, -1.039], [-2.078, 8.852, -1.039], [2.078, 2.951, -1.039], [-2.078, 2.951, -1.039], [-4.156, 5.901, 1.039], [-2.078, 7.249, 1.039], [4.156, 5.901, 1.039], [-6.233, 7.249, 1.039], [0.0, 5.901, 1.039], [2.078, 7.249, 1.039], [-4.156, 4.554, 3.117], [-4.156, 10.455, 3.117], [0.0, 4.554, 3.117], [-2.078, 8.852, 3.117], [-6.233, 8.852, 3.117], [-2.078, 2.951, 3.117], [-4.156, 5.901, 5.194], [-2.078, 7.249, 5.194], [4.156, 5.901, 5.194], [-6.233, 7.249, 5.194], [0.0, 5.901, 5.194], [2.078, 7.249, 5.194], [-4.145, 4.419, 7.166], [-4.216, 10.466, 7.24], [-1.895, 3.002, 7.202], [-2.151, 8.838, 7.253], [1.954, 3.004, 7.272], [0.022, 4.767, 7.412], [-4.198, 5.864, 9.093], [-4.09, 11.889, 9.213], [-2.257, 7.328, 9.371], [-6.159, 7.326, 9.404], [-1.498, 2.025, 9.716], [-1.063, 4.817, 10.187], [-0.022, 8.098, 10.792], [1.598, 5.827, 11.416], [-3.858, 4.823, 11.319], [-4.31, 10.622, 11.355], [-4.202, 7.734, 11.53], [0.551, 1.746, 11.777], [0.09, 4.351, 12.755], [-1.889, 7.613, 12.872], [-1.963, 10.386, 13.063], [-2.039, 2.017, 13.224], [2.8, 4.599, 13.936], [-2.831, 5.013, 14.001], [-5.912, 7.253, 14.152], [-0.056, 6.68, 14.591], [-3.303, 8.202, 15.085], [-0.04, 3.004, 15.18], [-4.889, 3.949, 15.67], [2.66, 6.598, 15.882], [-3.186, 11.309, 16.585], [-5.478, 8.431, 17.078], [1.041, 8.451, 17.197], [-1.33, 5.296, 17.241], [-2.093, 8.439, 17.932], [1.7, 5.271, 18.144], [-4.319, 5.584, 18.025], [-0.19, 2.323, 18.272], [-0.234, 6.854, 20.145], [-4.284, 9.833, 19.874], [-2.189, 3.847, 20.168], [-6.502, 6.82, 20.021], [-3.266, 7.051, 20.805], [0.982, 3.926, 21.196], [-1.088, 9.955, 20.853], [2.836, 6.64, 21.158]]}}, {"contact_face": "(0001)", "contact_strains_percent": [-3.1, -5.5], "area_angstrom2": 98.1, "formula": "Al20As49In22Lu61", "electron_barrier_eV": 0.33, "hole_barrier_eV": 1.03, "interface_energy_J_per_m2": -2.29, "depth_of_the_deepest_atom_whose_bonding_differs_from_the_bulks_angstrom": 4.5, "k_mesh": [4, 2, 1], "largest_force_eV_per_angstrom": 0.069, "relaxation_settled": true, "thickest_mixed_layer_angstrom": 6.2, "contact_atoms": 61, "contact_atoms_over_3.6_angstrom_from_the_semiconductors": 20, "structure_from_the_learned_potential": {"lattice_angstrom": [[0.0, 5.901, 0.0], [-16.622, 0.0, 0.0], [-6.255, -0.416, 39.625]], "species": ["Lu", "Lu", "Lu", "Lu", "Lu", "Lu", "Lu", "Lu", "Lu", "Lu", "As", "As", "In", "As", "As", "As", "Lu", "Lu", "Lu", "Lu", "Lu", "Lu", "In", "As", "Lu", "As", "Lu", "Lu", "As", "In", "In", "As", "Al", "Al", "Al", "Al", "As", "As", "As", "As", "As", "As", "As", "As", "In", "In", "In", "In", "Al", "As", "Al", "As", "Al", "As", "Al", "As", "As", "As", "As", "As", "In", "In", "In", "In", "Al", "As", "Al", "As", "Al", "As", "Al", "As", "As", "As", "As", "As", "In", "In", "In", "In", "Al", "As", "Al", "As", "Al", "As", "Al", "As", "As", "As", "As", "As", "Al", "In", "In", "Lu", "Lu", "In", "In", "Al", "Al", "As", "As", "Al", "As", "As", "Lu", "Lu", "Lu", "Lu", "In", "Lu", "Lu", "Lu", "Lu", "Lu", "Lu", "As", "As", "As", "In", "As", "Lu", "Lu", "Lu", "Lu", "Lu", "Lu", "Lu", "Lu", "Lu", "Lu", "Lu", "Lu", "Lu", "Lu", "Lu", "Lu", "Lu", "Lu", "Lu", "Lu", "Lu", "Lu", "Lu", "Lu", "Lu", "Lu", "Lu", "Lu", "Lu", "Lu"], "cartesian_positions_angstrom": [[-6.686, 2.975, -15.468], [-13.678, 3.028, -15.304], [-8.56, 0.197, -15.323], [-1.985, 5.979, -15.283], [-11.825, 0.185, -15.273], [-5.332, 5.981, -15.178], [-15.153, 6.034, -15.124], [-3.464, 3.048, -15.13], [-0.276, 3.091, -15.084], [-10.197, 3.186, -14.856], [-12.674, 4.396, -13.159], [-10.113, 1.082, -13.123], [-7.592, 4.351, -13.083], [-1.619, 4.616, -12.721], [-4.582, 1.651, -12.714], [-15.44, 1.674, -12.69], [-1.678, 1.702, -12.36], [-4.493, 4.622, -12.276], [-12.661, 1.587, -12.243], [-15.34, 4.493, -12.061], [-7.482, 1.349, -12.088], [-10.414, 4.757, -11.451], [-7.2, 3.704, -10.195], [-12.619, 5.87, -9.922], [-1.841, 5.365, -9.876], [-8.535, 5.883, -9.708], [-15.144, 1.417, -9.844], [-4.654, 1.865, -9.802], [-4.545, 4.771, -9.488], [-10.621, 2.118, -9.769], [-1.492, 2.411, -9.499], [-15.95, 4.31, -9.299], [-16.458, 5.768, -7.255], [-12.499, 5.995, -7.291], [-4.345, 5.827, -7.216], [-8.281, 6.095, -7.251], [-6.167, 1.536, -7.387], [-2.104, 1.068, -7.268], [-14.564, 1.404, -7.234], [-10.425, 1.408, -7.224], [-12.467, 4.554, -5.194], [-8.311, 4.554, -5.194], [-4.156, 4.554, -5.194], [0.0, 4.554, -5.194], [-14.545, 2.951, -5.194], [-10.389, 2.951, -5.194], [-6.233, 2.951, -5.194], [-2.078, 2.951, -5.194], [-12.467, 0.0, -3.117], [-14.545, 1.348, -3.117], [-8.311, 0.0, -3.117], [-10.389, 1.348, -3.117], [-4.156, 0.0, -3.117], [-6.233, 1.348, -3.117], [0.0, 0.0, -3.117], [-2.078, 1.348, -3.117], [-12.467, 4.554, -1.039], [-8.311, 4.554, -1.039], [-4.156, 4.554, -1.039], [0.0, 4.554, -1.039], [-14.545, 2.951, -1.039], [-10.389, 2.951, -1.039], [-6.233, 2.951, -1.039], [-2.078, 2.951, -1.039], [-12.467, 0.0, 1.039], [-14.545, 1.348, 1.039], [-8.311, 0.0, 1.039], [-10.389, 1.348, 1.039], [-4.156, 0.0, 1.039], [-6.233, 1.348, 1.039], [0.0, 0.0, 1.039], [-2.078, 1.348, 1.039], [-12.467, 4.554, 3.117], [-8.311, 4.554, 3.117], [-4.156, 4.554, 3.117], [0.0, 4.554, 3.117], [-14.545, 2.951, 3.117], [-10.389, 2.951, 3.117], [-6.233, 2.951, 3.117], [-2.078, 2.951, 3.117], [-12.467, 0.0, 5.194], [-14.545, 1.348, 5.194], [-8.311, 0.0, 5.194], [-10.389, 1.348, 5.194], [-4.156, 0.0, 5.194], [-6.233, 1.348, 5.194], [0.0, 0.0, 5.194], [-2.078, 1.348, 5.194], [-11.932, 4.227, 6.995], [-4.356, 4.423, 7.11], [-7.897, 5.149, 7.518], [-0.183, 5.452, 7.695], [-2.064, 1.148, 7.684], [-6.396, 2.733, 7.514], [-13.796, 2.462, 7.645], [-10.544, 6.409, 7.708], [-14.12, 5.499, 7.978], [-2.034, 3.709, 8.138], [-9.545, 3.307, 8.424], [-4.264, 6.054, 8.873], [-8.313, 6.06, 9.868], [-6.03, 1.536, 10.0], [-16.543, 2.056, 10.582], [-10.574, 1.863, 10.478], [-13.842, 5.04, 10.632], [-2.901, 4.864, 10.613], [-2.653, 1.962, 10.682], [-16.645, 5.03, 10.769], [-13.774, 2.092, 10.772], [-11.087, 4.968, 10.922], [-8.464, 3.416, 11.71], [-5.64, 2.439, 12.761], [-8.33, 6.362, 12.922], [-16.601, 2.126, 13.277], [-2.955, 5.127, 13.316], [-13.81, 5.1, 13.343], [-11.116, 2.259, 13.289], [-16.639, 4.992, 13.696], [-13.849, 2.154, 13.71], [-5.901, 5.101, 13.648], [-2.94, 2.163, 13.845], [-10.916, 5.24, 13.787], [-8.2, 3.58, 15.137], [-6.473, 0.744, 15.886], [-4.829, 3.7, 15.993], [-1.533, 3.653, 16.13], [-14.887, 3.613, 16.126], [-16.503, 0.62, 16.161], [-9.783, 0.746, 16.054], [-13.058, 0.766, 16.187], [-11.574, 3.745, 16.172], [-3.206, 0.733, 16.456], [-8.138, 5.551, 18.704], [-6.525, 2.621, 18.71], [-11.434, 5.645, 18.873], [-9.782, 2.674, 18.742], [-14.798, 5.59, 18.866], [-13.155, 2.674, 18.912], [-1.484, 5.583, 18.967], [-16.496, 2.629, 18.895], [-4.897, 5.598, 18.928], [-3.208, 2.709, 18.966], [-8.151, 3.686, 21.583], [-6.514, 0.759, 21.669], [-11.414, 3.697, 21.571], [-9.846, 0.769, 21.623], [-14.83, 3.655, 21.673], [-13.136, 0.662, 21.558], [-1.505, 3.649, 21.715], [-16.462, 0.782, 21.648], [-4.902, 3.69, 21.662], [-3.207, 0.679, 21.639]]}, "structure_relaxed_in_r2scan": {"lattice_angstrom": [[0.0, 5.901, 0.0], [-16.622, 0.0, 0.0], [-6.286, -0.485, 39.706]], "species": ["Lu", "Lu", "Lu", "Lu", "Lu", "Lu", "Lu", "Lu", "Lu", "Lu", "As", "As", "In", "As", "As", "As", "Lu", "Lu", "Lu", "Lu", "Lu", "Lu", "In", "As", "Lu", "As", "Lu", "Lu", "As", "In", "In", "As", "Al", "Al", "Al", "Al", "As", "As", "As", "As", "As", "As", "As", "As", "In", "In", "In", "In", "Al", "As", "Al", "As", "Al", "As", "Al", "As", "As", "As", "As", "As", "In", "In", "In", "In", "Al", "As", "Al", "As", "Al", "As", "Al", "As", "As", "As", "As", "As", "In", "In", "In", "In", "Al", "As", "Al", "As", "Al", "As", "Al", "As", "As", "As", "As", "As", "Al", "In", "In", "Lu", "Lu", "In", "In", "Al", "Al", "As", "As", "Al", "As", "As", "Lu", "Lu", "Lu", "Lu", "In", "Lu", "Lu", "Lu", "Lu", "Lu", "Lu", "As", "As", "As", "In", "As", "Lu", "Lu", "Lu", "Lu", "Lu", "Lu", "Lu", "Lu", "Lu", "Lu", "Lu", "Lu", "Lu", "Lu", "Lu", "Lu", "Lu", "Lu", "Lu", "Lu", "Lu", "Lu", "Lu", "Lu", "Lu", "Lu", "Lu", "Lu", "Lu", "Lu"], "cartesian_positions_angstrom": [[-6.686, 3.048, -15.479], [-13.615, 2.997, -15.33], [-8.505, 0.143, -15.382], [-1.88, 5.993, -15.302], [-11.823, 0.14, -15.309], [-5.268, 6.071, -15.154], [-15.096, 6.023, -15.146], [-3.448, 3.089, -15.048], [-0.27, 3.057, -15.058], [-10.157, 3.15, -14.926], [-12.718, 4.402, -13.131], [-10.106, 0.996, -13.215], [-7.564, 4.417, -13.043], [-1.672, 4.545, -12.748], [-4.696, 1.763, -12.668], [-15.478, 1.653, -12.695], [-1.792, 1.646, -12.327], [-4.502, 4.773, -12.222], [-12.645, 1.619, -12.292], [-15.43, 4.504, -12.113], [-7.57, 1.442, -12.093], [-10.465, 4.811, -11.414], [-7.279, 3.653, -10.097], [-12.588, 6.015, -9.933], [-1.897, 5.205, -9.888], [-8.502, 5.954, -9.752], [-15.172, 1.401, -9.856], [-4.63, 1.951, -9.772], [-4.676, 4.851, -9.488], [-10.532, 2.16, -9.776], [-1.507, 2.301, -9.504], [-15.89, 4.345, -9.344], [-16.459, 5.743, -7.276], [-12.507, 6.044, -7.29], [-4.357, 5.842, -7.208], [-8.276, 6.103, -7.269], [-6.177, 1.543, -7.372], [-2.089, 1.024, -7.255], [-14.586, 1.407, -7.22], [-10.415, 1.41, -7.221], [-12.467, 4.554, -5.194], [-8.311, 4.554, -5.194], [-4.156, 4.554, -5.194], [0.0, 4.554, -5.194], [-14.545, 2.951, -5.194], [-10.389, 2.951, -5.194], [-6.233, 2.951, -5.194], [-2.078, 2.951, -5.194], [-12.467, 0.0, -3.117], [-14.545, 1.348, -3.117], [-8.311, 0.0, -3.117], [-10.389, 1.348, -3.117], [-4.156, 0.0, -3.117], [-6.233, 1.348, -3.117], [0.0, 0.0, -3.117], [-2.078, 1.348, -3.117], [-12.467, 4.554, -1.039], [-8.311, 4.554, -1.039], [-4.156, 4.554, -1.039], [0.0, 4.554, -1.039], [-14.545, 2.951, -1.039], [-10.389, 2.951, -1.039], [-6.233, 2.951, -1.039], [-2.078, 2.951, -1.039], [-12.467, 0.0, 1.039], [-14.545, 1.348, 1.039], [-8.311, 0.0, 1.039], [-10.389, 1.348, 1.039], [-4.156, 0.0, 1.039], [-6.233, 1.348, 1.039], [0.0, 0.0, 1.039], [-2.078, 1.348, 1.039], [-12.467, 4.554, 3.117], [-8.311, 4.554, 3.117], [-4.156, 4.554, 3.117], [0.0, 4.554, 3.117], [-14.545, 2.951, 3.117], [-10.389, 2.951, 3.117], [-6.233, 2.951, 3.117], [-2.078, 2.951, 3.117], [-12.467, 0.0, 5.194], [-14.545, 1.348, 5.194], [-8.311, 0.0, 5.194], [-10.389, 1.348, 5.194], [-4.156, 0.0, 5.194], [-6.233, 1.348, 5.194], [0.0, 0.0, 5.194], [-2.078, 1.348, 5.194], [-11.982, 4.216, 6.912], [-4.321, 4.36, 7.057], [-7.922, 5.076, 7.508], [-0.214, 5.461, 7.689], [-2.111, 1.113, 7.685], [-6.419, 2.727, 7.521], [-13.913, 2.57, 7.634], [-10.54, 6.375, 7.727], [-14.163, 5.571, 7.942], [-1.968, 3.648, 8.074], [-9.684, 3.372, 8.458], [-4.25, 5.962, 8.84], [-8.318, 6.027, 9.85], [-5.95, 1.481, 9.914], [-16.566, 2.081, 10.594], [-10.474, 1.857, 10.51], [-13.815, 5.109, 10.617], [-2.845, 4.839, 10.593], [-2.699, 1.964, 10.624], [-16.638, 5.071, 10.757], [-13.766, 2.151, 10.706], [-11.03, 4.967, 10.998], [-8.487, 3.445, 11.788], [-5.698, 2.489, 12.642], [-8.39, 6.366, 12.942], [-16.636, 2.144, 13.287], [-3.01, 5.217, 13.307], [-13.859, 5.143, 13.312], [-11.128, 2.373, 13.328], [-16.677, 5.016, 13.698], [-13.88, 2.215, 13.625], [-5.922, 5.131, 13.584], [-3.012, 2.237, 13.824], [-11.067, 5.379, 13.952], [-8.258, 3.653, 15.112], [-6.447, 0.795, 15.777], [-4.82, 3.748, 15.938], [-1.548, 3.679, 16.116], [-14.881, 3.602, 16.089], [-16.521, 0.633, 16.181], [-9.76, 0.835, 16.133], [-13.033, 0.821, 16.117], [-11.629, 3.82, 16.302], [-3.213, 0.752, 16.497], [-8.142, 5.516, 18.8], [-6.545, 2.557, 18.68], [-11.425, 5.675, 18.935], [-9.78, 2.66, 18.879], [-14.78, 5.534, 18.862], [-13.174, 2.638, 18.951], [-1.494, 5.517, 19.016], [-16.521, 2.576, 18.868], [-4.937, 5.549, 18.963], [-3.226, 2.682, 19.034], [-8.139, 3.679, 21.682], [-6.489, 0.773, 21.714], [-11.41, 3.701, 21.607], [-9.828, 0.778, 21.733], [-14.827, 3.638, 21.647], [-13.136, 0.645, 21.601], [-1.504, 3.611, 21.768], [-16.469, 0.753, 21.64], [-4.894, 3.663, 21.727], [-3.202, 0.623, 21.624]]}}, {"contact_face": "(10-11)", "contact_strains_percent": [-5.5, -5.8], "area_angstrom2": 98.1, "formula": "Al22As51In24Lu49", "electron_barrier_eV": 0.23, "hole_barrier_eV": 1.13, "interface_energy_J_per_m2": -2.38, "rough_electron_barriers_at_the_semiconductors_upper_and_lower_faces_from_the_field_in_its_middle_eV": [0.48, -0.01], "depth_of_the_deepest_atom_whose_bonding_differs_from_the_bulks_angstrom": 4.4, "k_mesh": [4, 4, 1], "largest_force_eV_per_angstrom": 0.061, "relaxation_settled": true, "thickest_mixed_layer_angstrom": 5.6, "contact_atoms": 49, "contact_atoms_over_3.6_angstrom_from_the_semiconductors": 6, "structure_from_the_learned_potential": {"lattice_angstrom": [[8.311, 5.901, 0.0], [-8.311, 5.901, 0.0], [-2.968, -0.509, 37.424]], "species": ["As", "As", "Lu", "In", "Lu", "Lu", "Lu", "Lu", "Lu", "Lu", "As", "Lu", "In", "As", "Al", "As", "As", "Lu", "Lu", "Lu", "Lu", "Lu", "In", "Lu", "In", "As", "As", "As", "As", "Al", "As", "As", "Al", "As", "As", "Al", "Al", "Al", "As", "As", "As", "As", "In", "In", "In", "In", "Al", "As", "Al", "As", "Al", "As", "Al", "As", "As", "As", "As", "As", "In", "In", "In", "In", "Al", "As", "Al", "As", "Al", "As", "Al", "As", "As", "As", "As", "As", "In", "In", "In", "In", "Al", "As", "Al", "As", "Al", "As", "Al", "As", "As", "As", "In", "As", "In", "In", "In", "As", "Al", "Al", "Al", "As", "Al", "As", "Lu", "Lu", "As", "In", "Lu", "Lu", "As", "As", "Lu", "Lu", "Lu", "In", "In", "As", "As", "Lu", "Lu", "As", "Lu", "Lu", "In", "Lu", "Lu", "Lu", "Lu", "As", "Lu", "Lu", "Lu", "Lu", "Lu", "Lu", "Lu", "Lu", "Lu", "Lu", "Lu", "Lu", "Lu", "Lu", "Lu", "Lu", "Lu", "Lu", "Lu", "Lu"], "cartesian_positions_angstrom": [[5.986, 6.103, -14.899], [0.94, 5.481, -14.626], [-4.536, 7.667, -14.842], [-6.136, 4.215, -14.421], [-1.717, 6.24, -14.243], [-1.187, 9.526, -14.424], [0.443, 1.008, -14.173], [-3.131, 2.635, -13.835], [3.61, 4.929, -13.8], [1.424, 7.634, -12.897], [2.428, 2.529, -12.522], [0.224, 4.243, -12.203], [-1.529, 8.298, -11.824], [-2.509, 4.71, -12.19], [0.613, 10.51, -12.126], [-1.025, 1.853, -12.02], [3.867, 6.995, -11.847], [-4.981, 5.692, -11.886], [6.122, 5.42, -11.425], [-2.022, 6.018, -9.846], [0.803, 1.383, -10.078], [-2.728, 2.698, -10.039], [1.786, 8.946, -9.994], [2.301, 5.816, -9.879], [-4.51, 8.071, -9.994], [0.024, 4.219, -9.318], [-4.4, 4.663, -9.234], [-0.107, 10.693, -9.224], [4.582, 4.581, -9.152], [-1.805, 8.984, -9.145], [-2.012, 7.23, -7.33], [2.118, 7.285, -7.492], [0.118, 5.773, -7.288], [-2.08, 1.557, -7.46], [-6.28, 7.418, -7.416], [-4.347, 5.929, -7.185], [-8.363, 6.06, -7.113], [4.279, 5.99, -7.145], [-4.156, 4.554, -5.194], [0.0, 10.455, -5.194], [0.0, 4.554, -5.194], [4.156, 4.554, -5.194], [2.078, 8.852, -5.194], [-2.078, 8.852, -5.194], [-2.078, 2.951, -5.194], [2.078, 2.951, -5.194], [-4.156, 5.901, -3.117], [2.078, 7.249, -3.117], [8.311, 5.901, -3.117], [-2.078, 7.249, -3.117], [0.0, 5.901, -3.117], [6.233, 7.249, -3.117], [4.156, 5.901, -3.117], [-6.233, 7.249, -3.117], [-4.156, 4.554, -1.039], [0.0, 10.455, -1.039], [0.0, 4.554, -1.039], [4.156, 4.554, -1.039], [2.078, 8.852, -1.039], [-2.078, 8.852, -1.039], [-2.078, 2.951, -1.039], [2.078, 2.951, -1.039], [-4.156, 5.901, 1.039], [2.078, 7.249, 1.039], [8.311, 5.901, 1.039], [-2.078, 7.249, 1.039], [0.0, 5.901, 1.039], [6.233, 7.249, 1.039], [4.156, 5.901, 1.039], [-6.233, 7.249, 1.039], [-4.156, 4.554, 3.117], [0.0, 10.455, 3.117], [0.0, 4.554, 3.117], [4.156, 4.554, 3.117], [2.078, 8.852, 3.117], [-2.078, 8.852, 3.117], [-2.078, 2.951, 3.117], [2.078, 2.951, 3.117], [-4.156, 5.901, 5.194], [2.078, 7.249, 5.194], [8.311, 5.901, 5.194], [-2.078, 7.249, 5.194], [0.0, 5.901, 5.194], [6.233, 7.249, 5.194], [4.156, 5.901, 5.194], [-6.233, 7.249, 5.194], [4.208, 4.273, 7.041], [-0.011, 4.494, 7.151], [-1.654, 8.902, 7.162], [-4.326, 4.605, 7.358], [1.98, 2.855, 7.257], [-2.17, 2.947, 7.308], [1.949, 8.505, 7.591], [-0.077, 10.96, 7.644], [4.05, 6.374, 8.281], [6.532, 6.326, 9.173], [0.048, 5.393, 9.402], [-1.835, 7.171, 9.293], [-4.023, 6.001, 9.511], [-5.75, 7.847, 9.626], [4.133, 8.862, 9.732], [4.72, 3.672, 9.868], [2.511, 5.983, 10.199], [-1.018, 2.88, 10.336], [0.194, 8.488, 10.516], [-7.469, 6.206, 10.93], [-1.455, 10.645, 11.192], [2.341, 9.894, 11.604], [1.762, 3.828, 11.764], [-2.252, 5.266, 11.892], [2.616, 7.313, 12.599], [-4.021, 7.744, 12.582], [-2.624, 2.135, 12.755], [-0.148, 6.77, 12.91], [1.426, 1.536, 13.3], [5.4, 4.689, 13.549], [-5.633, 4.907, 14.206], [2.845, 5.236, 14.499], [0.204, 4.498, 14.693], [-2.192, 7.325, 15.1], [-2.669, 4.23, 15.032], [-0.661, 1.078, 15.07], [2.932, 2.477, 15.382], [0.983, 7.791, 15.419], [4.188, 7.551, 15.398], [-0.742, 10.021, 15.349], [5.685, 5.202, 17.224], [2.371, 5.303, 17.446], [0.953, 11.104, 17.39], [-4.133, 5.352, 17.429], [-0.847, 5.454, 17.777], [-2.379, 2.549, 17.835], [2.565, 8.421, 18.2], [0.842, 2.512, 17.848], [-3.989, 8.382, 18.18], [-0.737, 8.516, 18.101], [-0.809, 0.603, 19.851], [4.202, 6.563, 20.116], [-5.67, 6.592, 20.067], [-2.443, 6.739, 20.653], [0.895, 6.64, 20.586], [-0.814, 3.615, 20.642], [-3.977, 3.789, 20.672], [2.335, 3.781, 20.489], [-2.377, 9.896, 20.421], [1.083, 9.924, 20.734]]}, "structure_relaxed_in_r2scan": {"lattice_angstrom": [[8.311, 5.901, 0.0], [-8.311, 5.901, 0.0], [-2.934, -0.609, 37.652]], "species": ["As", "As", "Lu", "In", "Lu", "Lu", "Lu", "Lu", "Lu", "Lu", "As", "Lu", "In", "As", "Al", "As", "As", "Lu", "Lu", "Lu", "Lu", "Lu", "In", "Lu", "In", "As", "As", "As", "As", "Al", "As", "As", "Al", "As", "As", "Al", "Al", "Al", "As", "As", "As", "As", "In", "In", "In", "In", "Al", "As", "Al", "As", "Al", "As", "Al", "As", "As", "As", "As", "As", "In", "In", "In", "In", "Al", "As", "Al", "As", "Al", "As", "Al", "As", "As", "As", "As", "As", "In", "In", "In", "In", "Al", "As", "Al", "As", "Al", "As", "Al", "As", "As", "As", "In", "As", "In", "In", "In", "As", "Al", "Al", "Al", "As", "Al", "As", "Lu", "Lu", "As", "In", "Lu", "Lu", "As", "As", "Lu", "Lu", "Lu", "In", "In", "As", "As", "Lu", "Lu", "As", "Lu", "Lu", "In", "Lu", "Lu", "Lu", "Lu", "As", "Lu", "Lu", "Lu", "Lu", "Lu", "Lu", "Lu", "Lu", "Lu", "Lu", "Lu", "Lu", "Lu", "Lu", "Lu", "Lu", "Lu", "Lu", "Lu", "Lu"], "cartesian_positions_angstrom": [[5.928, 6.162, -15.002], [1.102, 5.594, -14.584], [-4.562, 7.518, -14.929], [-6.094, 4.143, -14.584], [-1.598, 6.248, -14.336], [-1.166, 9.596, -14.553], [0.454, 0.995, -14.224], [-3.07, 2.65, -13.824], [3.745, 4.893, -13.68], [1.371, 7.692, -12.792], [2.473, 2.501, -12.655], [0.324, 4.211, -12.274], [-1.752, 8.444, -11.976], [-2.423, 4.751, -12.249], [0.648, 10.566, -12.268], [-0.984, 1.858, -12.047], [3.898, 7.041, -11.84], [-4.927, 5.671, -11.898], [6.13, 5.468, -11.26], [-1.896, 6.12, -9.965], [0.844, 1.361, -10.088], [-2.543, 2.83, -10.048], [1.722, 9.078, -10.051], [2.228, 5.962, -9.848], [-4.506, 8.003, -10.086], [0.048, 4.218, -9.33], [-4.359, 4.662, -9.266], [-0.163, 10.739, -9.164], [4.426, 4.524, -9.138], [-1.872, 9.032, -9.177], [-2.02, 7.237, -7.364], [2.122, 7.282, -7.42], [0.118, 5.775, -7.292], [-2.104, 1.553, -7.44], [-6.28, 7.421, -7.394], [-4.338, 5.927, -7.219], [-8.37, 6.093, -7.085], [4.253, 5.981, -7.15], [-4.156, 4.554, -5.194], [0.0, 10.455, -5.194], [0.0, 4.554, -5.194], [4.156, 4.554, -5.194], [2.078, 8.852, -5.194], [-2.078, 8.852, -5.194], [-2.078, 2.951, -5.194], [2.078, 2.951, -5.194], [-4.156, 5.901, -3.117], [2.078, 7.249, -3.117], [8.311, 5.901, -3.117], [-2.078, 7.249, -3.117], [0.0, 5.901, -3.117], [6.233, 7.249, -3.117], [4.156, 5.901, -3.117], [-6.233, 7.249, -3.117], [-4.156, 4.554, -1.039], [0.0, 10.455, -1.039], [0.0, 4.554, -1.039], [4.156, 4.554, -1.039], [2.078, 8.852, -1.039], [-2.078, 8.852, -1.039], [-2.078, 2.951, -1.039], [2.078, 2.951, -1.039], [-4.156, 5.901, 1.039], [2.078, 7.249, 1.039], [8.311, 5.901, 1.039], [-2.078, 7.249, 1.039], [0.0, 5.901, 1.039], [6.233, 7.249, 1.039], [4.156, 5.901, 1.039], [-6.233, 7.249, 1.039], [-4.156, 4.554, 3.117], [0.0, 10.455, 3.117], [0.0, 4.554, 3.117], [4.156, 4.554, 3.117], [2.078, 8.852, 3.117], [-2.078, 8.852, 3.117], [-2.078, 2.951, 3.117], [2.078, 2.951, 3.117], [-4.156, 5.901, 5.194], [2.078, 7.249, 5.194], [8.311, 5.901, 5.194], [-2.078, 7.249, 5.194], [0.0, 5.901, 5.194], [6.233, 7.249, 5.194], [4.156, 5.901, 5.194], [-6.233, 7.249, 5.194], [4.197, 4.292, 7.046], [-0.064, 4.455, 7.102], [-1.68, 8.927, 7.157], [-4.373, 4.629, 7.306], [1.971, 2.873, 7.254], [-2.234, 2.925, 7.342], [1.976, 8.461, 7.608], [-0.099, 10.972, 7.66], [4.02, 6.366, 8.364], [6.506, 6.309, 9.23], [-0.061, 5.359, 9.338], [-1.879, 7.174, 9.317], [-4.07, 5.997, 9.437], [-5.801, 7.813, 9.6], [4.132, 8.926, 9.731], [4.703, 3.592, 9.865], [2.312, 5.949, 10.157], [-1.068, 2.913, 10.333], [0.22, 8.525, 10.39], [-7.541, 6.227, 10.987], [-1.491, 10.603, 11.204], [2.3, 9.91, 11.578], [1.654, 3.778, 11.774], [-2.323, 5.362, 11.854], [2.589, 7.3, 12.538], [-4.066, 7.863, 12.622], [-2.597, 2.141, 12.717], [-0.14, 6.712, 12.903], [1.504, 1.515, 13.348], [5.382, 4.715, 13.57], [-5.695, 4.849, 14.23], [2.785, 5.263, 14.49], [0.133, 4.581, 14.9], [-2.178, 7.31, 15.041], [-2.746, 4.253, 14.898], [-0.669, 1.063, 15.06], [3.0, 2.517, 15.448], [1.064, 7.849, 15.416], [4.163, 7.574, 15.373], [-0.713, 9.984, 15.314], [5.711, 5.173, 17.254], [2.428, 5.292, 17.525], [0.942, 11.004, 17.474], [-4.125, 5.302, 17.328], [-0.847, 5.297, 18.204], [-2.31, 2.445, 17.797], [2.62, 8.341, 18.293], [0.936, 2.426, 17.931], [-3.908, 8.29, 18.302], [-0.726, 8.384, 18.076], [-0.744, 0.589, 19.913], [4.288, 6.622, 20.32], [-5.605, 6.599, 20.206], [-2.316, 6.837, 20.982], [0.925, 6.613, 20.749], [-0.756, 3.471, 21.005], [-3.808, 3.98, 20.426], [2.391, 3.848, 20.484], [-2.276, 9.913, 20.415], [1.223, 9.864, 20.839]]}}], "notes_on_the_results": {"notes": ["in cells 1, 2 and 3 the two interfaces together are rich in the semiconductor's anions, as the search could choose among a face's endings and add atoms; a real contact with fewer to draw on could have another barrier", "at electron barriers under 0.08 eV the Fermi level is inside r²SCAN's own conduction band, whose electrons may hold the barrier up", "in all of its cells the two crystals have mixed, so the interface isn't abrupt: the barrier there is that of the mixed layer found, and not of the contact's own crystal and face, and the interface energy includes the heat of that reaction, as far as this thin cell and short search let it go", "the search could add or remove atoms at the chemical potentials given, as if from a reservoir, and the interface energy includes what that gained; had the two crystals been their only source, with pure elements left over or the alloy's proportions shifted, the same cells would give −2.28 J/m², or less if those elements reacted in turn"]}, "run_times": ["structure search with the learned potential PET-MAD, 3 runs (111 to 152 atoms): 560 to 673 s each on 16 vCPUs (AMD EPYC).", "r²SCAN relaxation in our DFT code, 3 runs (111 to 152 atoms): 359 to 1,977 s each on 16 vCPUs (AMD EPYC).", "r²SCAN single point in our DFT code (111 atoms): 798 s on 16 vCPUs (AMD EPYC).", "r²SCAN single point in our DFT code, 2 runs (146 to 152 atoms): 690 to 836 s each on 60 vCPUs (AMD EPYC)."]}